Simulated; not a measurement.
{"material": "amorphous Zn₅₆Si₂₄In₁₂Ga₈ oxide", "family": "amorphous oxide semiconductors", "design": {"base": "Zn", "second": "In", "second_percent": 12, "third": "Si", "third_percent": 24, "fourth": "Ga", "fourth_percent": 8}, "nominal_atomic_percent": {"Ga": 3.42, "In": 5.13, "O": 57.26, "Si": 10.26, "Zn": 23.93}, "method": "One cell of this glass, which learned potentials quenched from the melt and DFT then relaxed. One cell's values scatter about the glass's. Springs kept the hot anions from pairing. So fast a quench leaves more disorder than a real glass has, and the composition may really crystallise or unmix. VASP then calculated the cells in r²SCAN+rVV10 at one k-point, without spin. A cell counts as relaxed if no force is over 0.15 eV/Å. A learned potential proposes how the ions follow a strain or a field, and directions in which it slides are pinned. That can leave one cell's modulus a fifth too high. The moduli are Voigt's averages, an upper bound. Neighbours are counted within 1.32 times the cation's usual distance to its three nearest anions, and their means are over the cations. The mean bond length averages each kind of bond's median. The formation energy is from the elements' crystals and molecules, whose runs had their own cutoff and k-meshes, with no correction. The electrons' responses are plain r²SCAN's. ε∞ is from our DFT code, by perturbation theory on a 3×3×3 mesh, with the cells as VASP had relaxed them. The ions' part of κ is VASP's, with Born charges from a finite field at one k-point. The spectrum is VASP's, of independent electrons on a 3×3×3 mesh, with the empty bands raised by HSE06's shift. Tauc's line is fitted where α is 30,000 to 200,000 per cm, and no gap is given where it ends well below the cells' lowest transitions. The index is at 633 nm, from our DFT code's ε∞, with that spectrum's dispersion.", "check_against_measurements": {"summary": "Against measurements on dense films and bulk glasses of oxides and oxynitrides, this method's mean error, and its root-mean-square error in a change, were: density 1% low and 5% (45 cases); Young's modulus 18% low and 21% (29 cases); index 1% high and 3% (34 cases); dielectric constant κ 3% low and 37% (76 cases); Tauc gap 13% low and 23% (31 cases, and 1 with no value). Over amorphous materials of all sorts, they were 1% high and 2% for 50 bond lengths, and 1% high and 13% for 53 coordination numbers. No formation energy or thermal conductivity was compared. Those cases had ε∞ from VASP's finite field at one k-point, so the index and κ with our DFT code's ε∞ haven't been compared with measurements.", "properties": {"density": {"bar": "met", "least_change_taken_as_resolved": "12%"}, "Young's modulus": {"bar": "missed, with an error in a change of 21% (23% among films), against a bar of 11% and 64% for predicting no change", "least_change_taken_as_resolved": "26%"}, "refractive index": {"bar": "missed, with an error in a change of 4.1% among films, against a bar of 3.5% and 19% for predicting no change", "least_change_taken_as_resolved": "7%"}, "dielectric constant κ": {"bar": "missed, with an error in a change of 37% (45% among films), against a bar of 15% and 90% for predicting no change", "least_change_taken_as_resolved": "57%"}, "mean bond length": {"bar": "missed, with an error in a change of 2.7% among films, against a bar of 2% and 22% for predicting no change", "least_change_taken_as_resolved": "4%"}, "mean coordination number": {"bar": "missed, with an error in a change of 13% (15% among films), against a bar of 10% and 69% for predicting no change", "least_change_taken_as_resolved": "17%"}}}, "atoms_in_the_cell": {"Ga": 3, "In": 5, "O": 58, "Si": 11, "Zn": 24}, "density_g_per_cm3": 4.661, "youngs_modulus_gpa": 91.753, "mean_coordination": 4.302, "mean_bond_length_angstrom": 1.916, "formation_energy_ev_per_atom": -2.087, "static_dielectric_constant": 9.591, "refractive_index": 1.841, "bulk_modulus_gpa": 83.844, "shear_modulus_gpa": 34.818, "electronic_dielectric_constant": 3.295, "hse06_gap_between_levels_at_gamma_ev": 3.396, "failures": [], "structure_from_the_learned_potential": {"cubic_cell_side_angstrom": 10.919, "positions_angstrom": {"Ga": [[6.932, 6.767, 7.445], [2.699, 8.535, 9.576], [3.312, 5.314, 9.792]], "In": [[7.077, 2.248, 2.849], [7.512, 1.556, 10.532], [2.827, 6.165, 1.548], [6.544, 5.104, 4.492], [3.734, 3.245, 3.291]], "O": [[2.4, 10.718, 1.472], [6.757, 8.858, 5.33], [7.586, 3.17, 1.03], [8.748, 0.33, 0.746], [9.013, 1.333, 8.796], [5.336, 2.581, 7.157], [6.306, 8.186, 10.82], [8.913, 7.86, 10.649], [2.245, 1.575, 3.651], [8.91, 9.597, 7.959], [4.304, 8.251, 5.364], [5.67, 3.95, 2.82], [9.965, 2.301, 5.828], [7.167, 0.357, 3.693], [5.94, 0.841, 1.037], [6.023, 3.088, 9.817], [3.007, 7.232, 3.37], [7.711, 3.386, 4.71], [9.61, 9.363, 5.352], [2.832, 6.817, 8.859], [2.302, 6.398, 6.152], [7.374, 5.954, 0.787], [5.738, 8.232, 7.694], [5.573, 6.728, 3.476], [4.357, 5.39, 0.377], [5.066, 10.516, 6.584], [7.878, 0.532, 6.534], [5.005, 1.891, 4.636], [0.739, 3.553, 8.45], [1.728, 4.79, 10.682], [2.12, 4.656, 2.827], [2.473, 7.967, 0.609], [9.381, 2.263, 3.215], [3.381, 2.217, 1.437], [2.657, 9.425, 7.841], [10.588, 9.743, 2.206], [10.911, 8.15, 7.394], [5.893, 5.696, 6.372], [1.621, 9.637, 4.882], [10.884, 5.941, 9.054], [3.021, 1.532, 6.472], [0.749, 1.902, 1.493], [8.54, 7.206, 6.7], [10.221, 5.259, 2.079], [4.781, 9.145, 2.793], [7.315, 6.263, 9.132], [8.282, 6.147, 3.681], [0.407, 0.486, 6.97], [4.008, 4.278, 8.467], [10.248, 3.868, 10.732], [7.733, 8.891, 2.376], [4.01, 9.786, 10.184], [0.838, 9.149, 9.877], [10.162, 4.529, 4.589], [3.973, 1.597, 9.19], [3.724, 3.933, 5.393], [0.03, 6.924, 3.998], [6.848, 0.01, 9.065]], "Si": [[8.136, 0.155, 8.08], [9.338, 3.112, 4.607], [9.425, 8.523, 6.794], [0.383, 4.484, 9.693], [9.863, 5.781, 3.578], [2.154, 1.294, 2.044], [7.438, 7.101, 10.494], [4.226, 2.463, 5.944], [5.506, 9.008, 6.265], [4.456, 7.873, 3.749], [4.877, 2.878, 8.702]], "Zn": [[0.743, 9.988, 8.101], [1.025, 9.423, 0.912], [8.85, 4.624, 0.85], [3.967, 5.421, 6.7], [4.293, 1.049, 0.085], [1.79, 0.567, 5.331], [1.752, 5.94, 4.356], [2.415, 8.454, 6.118], [0.222, 8.89, 3.875], [3.846, 9.337, 1.161], [6.308, 0.653, 5.435], [5.962, 4.321, 0.675], [10.598, 2.161, 7.794], [10.417, 7.744, 9.512], [10.059, 0.936, 1.944], [6.368, 10.265, 2.127], [3.642, 0.208, 7.832], [5.771, 9.35, 9.411], [9.738, 0.399, 5.808], [1.124, 6.367, 7.617], [8.987, 9.378, 0.973], [7.139, 7.114, 2.372], [0.611, 3.842, 1.561], [8.053, 9.522, 4.155]]}}, "structure_relaxed_by_dft": {"cubic_cell_side_angstrom": 10.854, "positions_angstrom": {"Ga": [[6.921, 6.709, 7.389], [2.663, 8.515, 9.51], [3.362, 5.332, 9.702]], "In": [[6.753, 2.16, 2.799], [7.506, 1.584, 10.494], [2.628, 6.042, 1.483], [6.41, 4.993, 4.448], [3.588, 3.265, 3.217]], "O": [[2.448, 10.58, 1.494], [6.671, 8.876, 5.241], [7.549, 3.132, 1.103], [8.693, 0.317, 0.741], [8.991, 1.343, 8.774], [5.418, 2.566, 7.084], [6.237, 8.136, 10.76], [8.844, 7.788, 10.576], [2.199, 1.591, 3.569], [8.942, 9.542, 7.955], [4.23, 8.135, 5.349], [5.515, 3.93, 2.742], [9.818, 2.359, 5.833], [7.353, 0.347, 3.631], [5.895, 0.831, 1.098], [6.043, 3.087, 9.753], [2.88, 7.185, 3.298], [7.714, 3.331, 4.409], [9.588, 9.351, 5.336], [2.849, 6.812, 8.741], [2.249, 6.299, 6.115], [7.286, 5.904, 0.796], [5.714, 8.17, 7.638], [5.425, 6.614, 3.459], [4.329, 5.425, 0.401], [5.002, 10.441, 6.528], [7.842, 0.506, 6.536], [5.106, 1.803, 4.529], [0.782, 3.509, 8.502], [1.783, 4.843, 10.621], [1.943, 4.594, 2.852], [2.427, 7.898, 0.569], [9.853, 2.479, 3.157], [3.378, 2.178, 1.371], [2.622, 9.42, 7.802], [10.507, 9.705, 2.199], [0.069, 8.089, 7.326], [5.879, 5.64, 6.334], [1.692, 9.607, 4.852], [10.785, 5.872, 9.05], [3.078, 1.608, 6.348], [0.759, 1.763, 1.321], [8.521, 7.187, 6.657], [10.077, 5.34, 2.165], [4.757, 9.069, 2.808], [7.245, 6.188, 9.085], [8.117, 6.199, 3.77], [0.437, 0.549, 6.895], [4.04, 4.269, 8.381], [10.221, 3.846, 10.813], [7.698, 8.763, 2.328], [3.997, 9.763, 10.143], [0.792, 9.133, 9.818], [10.044, 4.652, 4.701], [3.997, 1.6, 9.096], [3.928, 3.934, 5.265], [10.807, 7.001, 4.062], [6.841, 10.853, 9.065]], "Si": [[8.123, 0.146, 8.076], [9.353, 3.172, 4.542], [9.433, 8.484, 6.757], [0.41, 4.444, 9.749], [9.704, 5.874, 3.656], [2.15, 1.246, 1.957], [7.368, 7.041, 10.437], [4.359, 2.442, 5.834], [5.43, 8.927, 6.21], [4.336, 7.785, 3.721], [4.911, 2.874, 8.618]], "Zn": [[0.706, 10.007, 8.076], [1.018, 9.375, 0.91], [8.774, 4.621, 0.912], [3.947, 5.417, 6.638], [4.27, 0.957, 0.045], [1.818, 0.603, 5.273], [1.628, 5.921, 4.334], [2.331, 8.376, 6.141], [0.282, 8.914, 3.846], [3.849, 9.179, 1.158], [6.357, 0.475, 5.338], [5.899, 4.301, 0.67], [10.536, 2.203, 7.752], [10.365, 7.685, 9.46], [9.981, 0.901, 1.981], [6.372, 10.153, 2.13], [3.59, 0.259, 7.736], [5.728, 9.297, 9.332], [9.67, 0.452, 5.766], [1.096, 6.258, 7.604], [8.929, 9.305, 0.929], [6.97, 7.04, 2.37], [0.294, 3.607, 1.916], [8.093, 9.33, 4.091]]}}, "run_times": ["r²SCAN response to a field in our DFT code, 4 runs (96 to 103 atoms): 22 to 30 s each on one H100."]}